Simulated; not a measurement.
{"material": "amorphous Si₀.₈Nd₀.₂O₁.₉ on 4H-SiC", "family": "amorphous insulators on GaN and silicon carbide", "design": {"channel": "4H-SiC", "host": "Si", "guest": "Nd", "share": 0.2, "nitrogen": 0}, "what": "one cell of amorphous Si₀.₈Nd₀.₂O₁.₉", "formula": "Nd8O76Si32", "method": "Quenched from the melt with the learned potential PET-MAD, which also gave the vibrations, and relaxed with its cell in r²SCAN (our DFT code). The gap with vibrations is from one snapshot, so its difference from the gap at rest is noisy. A gap is at Γ. It passes over one filled level for every 20 anions, and up to as many empty ones that are spread over fewer than ten atoms. The optical permittivity is from r²SCAN in VASP.", "check_against_measurements": {"summary": "Barriers for holes were compared with 18 photoemission values from three groups, mostly of simple oxides on GaN. A change of insulator within one group's values was 0.63 eV off, against 1.03 eV for predicting no change, but among the metal oxides alone it was hardly better than predicting no change. Barriers for electrons failed the same check (1.6 eV off, no better than no change), and oxynitrides, the interface's own dipole and the other properties are unchecked.", "properties": {"barrier for holes": {"bar": "missed, with an error in a change of 0.63 eV, where 0.5 was allowed and predicting no change gives 1.03", "least_change_taken_as_resolved": "0.65 eV"}}, "failed": {"barrier for electrons": "an error in a change of 1.63 eV, against a bar of 0.50 and 1.60 for predicting no change"}}, "known_limit": "Against 12 measured cases on GaN and SiC, ten of this method's conduction edges were within about 0.8 eV, as often high as low. MgO's was about 3 eV too low, and that of an oxide of Al and Ti 1.5 eV too high. So a change in the barrier for electrons between insulators was no better than predicting none. Where our DFT code holds a lanthanide's 4f shell in the core, it uses pslibrary's PAW files with an added f projector. That projector was set by agreement with VASP, so a repeat in VASP isn't wholly independent.", "caveats": ["The learned potential treated Nd as La. DFT has Nd with its 4f shell in the core, so the edges leave out any 4f levels.", "By our own rule, a cell is partly crystallised if its cations' strongest Bragg peak is over half a perfect crystal's. Glassy ones have 0.15 to 0.4 of it, and some lie between.", "The hybrid's gaps of these glasses can miss those of real films by about 2 eV either way. Silica's is 9.9 eV against a measured 8.9 (Afanas'ev and Stesmans, 2000), and MgO's barriers on GaN are 2.3 eV for holes and 0.1 for electrons, against a measured 1.2 and 2.8 (Supardan and colleagues, 2019)."], "quench_ps": 13.8, "partly_crystallised": false, "density_g_cm3": 3.334, "optical_permittivity_zz": 2.574, "gap_ev": {"r2scan": 5.149, "hse06": 6.225, "dielectric_dependent_pbe0": 8.347, "dielectric_dependent_pbe0_with_vibrations": 7.907}, "cations": {"Nd": {"anions_around": 7.0, "median_bond_angstrom": 2.478}, "Si": {"anions_around": 4.062, "median_bond_angstrom": 1.627}}, "largest_force_left_ev_angstrom": 0.027, "structure_from_learned_potential": {"lattice_angstrom": [[11.882, 0.0, 0.0], [0.0, 11.882, 0.0], [0.0, 0.0, 11.882]], "sites_fractional": [["O", 0.6629, 0.3875, 0.5093], ["O", 0.4143, 0.7858, 0.3217], ["O", 0.7039, 0.5679, 0.8713], ["O", 0.5786, 0.9224, 0.8223], ["Si", 0.4862, 0.6902, 0.0568], ["Si", 0.1392, 0.4103, 0.4081], ["Nd", 0.3382, 0.0645, 0.5044], ["Si", 0.9982, 0.3298, 0.5854], ["O", 0.3909, 0.3643, 0.0096], ["O", 0.103, 0.6005, 0.7087], ["O", 0.8213, 0.7679, 0.9109], ["Si", 0.8203, 0.6354, 0.9015], ["O", 0.7372, 0.6246, 0.3794], ["O", 0.5181, 0.5559, 0.043], ["Nd", 0.9355, 0.2872, 0.882], ["Si", 0.6811, 0.8311, 0.1905], ["Nd", 0.3595, 0.3228, 0.7794], ["O", 0.5263, 0.0434, 0.6324], ["O", 0.0894, 0.7203, 0.5292], ["Si", 0.9918, 0.9996, 0.5087], ["O", 0.902, 0.5684, 0.2211], ["Si", 0.6868, 0.301, 0.1987], ["O", 0.4752, 0.7675, 0.9444], ["Si", 0.4584, 0.8866, 0.88], ["O", 0.2483, 0.9223, 0.3186], ["O", 0.8752, 0.1315, 0.7459], ["Si", 0.1121, 0.4144, 0.1425], ["O", 0.7976, 0.7529, 0.1923], ["O", 0.5796, 0.3932, 0.9098], ["O", 0.0653, 0.3143, 0.4691], ["O", 0.4852, 0.4169, 0.3815], ["O", 0.1026, 0.4193, 0.2783], ["O", 0.0402, 0.1333, 0.9871], ["Si", 0.1379, 0.1396, 0.6768], ["O", 0.3857, 0.6769, 0.6914], ["O", 0.1872, 0.998, 0.9914], ["O", 0.889, 0.0852, 0.5222], ["O", 0.0986, 0.0498, 0.5806], ["O", 0.9309, 0.7381, 0.3634], ["Si", 0.3899, 0.9155, 0.2911], ["Si", 0.2612, 0.6143, 0.1715], ["Si", 0.8309, 0.1602, 0.6214], ["O", 0.5176, 0.24, 0.729], ["Si", 0.6925, 0.0765, 0.0765], ["O", 0.5575, 0.0985, 0.0761], ["O", 0.1832, 0.3064, 0.0993], ["O", 0.9129, 0.6446, 0.5647], ["O", 0.5115, 0.2244, 0.5034], ["Si", 0.3639, 0.4217, 0.3242], ["O", 0.1213, 0.5294, 0.4756], ["Si", 0.7098, 0.4302, 0.8881], ["Si", 0.0684, 0.0156, 0.0626], ["Si", 0.5172, 0.4203, 0.0287], ["O", 0.1863, 0.5226, 0.1009], ["O", 0.0629, 0.257, 0.6824], ["O", 0.2654, 0.1775, 0.658], ["O", 0.4083, 0.9475, 0.1603], ["O", 0.7947, 0.3974, 0.9932], ["Si", 0.0423, 0.5661, 0.8291], ["Nd", 0.5749, 0.7267, 0.4359], ["O", 0.407, 0.617, 0.4874], ["Si", 0.8331, 0.6637, 0.2948], ["O", 0.9045, 0.5866, 0.8045], ["Si", 0.1635, 0.1088, 0.9132], ["O", 0.7384, 0.1832, 0.1515], ["O", 0.0432, 0.9778, 0.3851], ["O", 0.0551, 0.4331, 0.8558], ["O", 0.5831, 0.5939, 0.6118], ["Si", 0.1523, 0.0254, 0.3142], ["O", 0.5838, 0.7494, 0.1311], ["O", 0.4146, 0.9917, 0.9521], ["O", 0.9851, 0.4102, 0.0917], ["Si", 0.446, 0.577, 0.6143], ["Si", 0.5765, 0.326, 0.4298], ["O", 0.98, 0.918, 0.0413], ["O", 0.4512, 0.0023, 0.3716], ["Nd", 0.8271, 0.953, 0.8455], ["O", 0.3255, 0.5464, 0.276], ["O", 0.6482, 0.8536, 0.317], ["O", 0.7084, 0.9458, 0.1199], ["O", 0.9404, 0.8781, 0.547], ["Si", 0.0464, 0.5851, 0.5847], ["Nd", 0.2539, 0.7158, 0.4164], ["Si", 0.3918, 0.8083, 0.6605], ["Nd", 0.756, 0.4999, 0.6175], ["Si", 0.8607, 0.4736, 0.1139], ["Si", 0.3185, 0.2857, 0.1016], ["O", 0.2118, 0.1293, 0.3713], ["O", 0.2432, 0.2128, 0.8996], ["O", 0.3177, 0.8566, 0.5589], ["O", 0.6384, 0.2714, 0.3216], ["Si", 0.9607, 0.7548, 0.4952], ["O", 0.5276, 0.8323, 0.6238], ["O", 0.3489, 0.1544, 0.0964], ["Si", 0.5665, 0.1767, 0.6235], ["O", 0.7565, 0.0855, 0.9583], ["O", 0.5817, 0.3538, 0.1265], ["O", 0.3575, 0.6799, 0.1025], ["O", 0.3991, 0.4601, 0.6598], ["O", 0.8587, 0.5882, 0.0274], ["Nd", 0.0053, 0.7275, 0.0869], ["O", 0.1142, 0.0704, 0.7916], ["O", 0.9799, 0.4602, 0.6134], ["O", 0.1713, 0.701, 0.2224], ["O", 0.7818, 0.3994, 0.201], ["Si", 0.432, 0.0489, 0.0737], ["O", 0.3616, 0.3357, 0.2203], ["O", 0.7678, 0.3727, 0.7816], ["Si", 0.5982, 0.9355, 0.6845], ["O", 0.6987, 0.1675, 0.6074], ["O", 0.2715, 0.3829, 0.4164], ["O", 0.3699, 0.8767, 0.7766], ["O", 0.0721, 0.6539, 0.9281], ["O", 0.8702, 0.288, 0.584], ["O", 0.0997, 0.0429, 0.1903], ["O", 0.7302, 0.9359, 0.6734]]}, "structure_after_r2scan": {"lattice_angstrom": [[11.718, -0.064, -0.287], [-0.064, 11.658, 0.299], [-0.287, 0.299, 11.93]], "sites_fractional": [["O", 0.6708, 0.3868, 0.5145], ["O", 0.415, 0.7908, 0.322], ["O", 0.6907, 0.5719, 0.8709], ["O", 0.5784, 0.9278, 0.8232], ["Si", 0.4788, 0.6927, 0.0555], ["Si", 0.1425, 0.4066, 0.4146], ["Nd", 0.3413, 0.0688, 0.4967], ["Si", 0.0074, 0.3231, 0.5951], ["O", 0.3779, 0.3699, 0.0133], ["O", 0.1013, 0.6026, 0.717], ["O", 0.8177, 0.77, 0.9164], ["Si", 0.8121, 0.6373, 0.8976], ["O", 0.7358, 0.6271, 0.3738], ["O", 0.5147, 0.5588, 0.0428], ["Nd", 0.9096, 0.2796, 0.8917], ["Si", 0.679, 0.8357, 0.1856], ["Nd", 0.3888, 0.3048, 0.7843], ["O", 0.5265, 0.0387, 0.6255], ["O", 0.0995, 0.7196, 0.5269], ["Si", 0.0049, 0.9997, 0.5108], ["O", 0.9007, 0.5702, 0.2197], ["Si", 0.6805, 0.2989, 0.2091], ["O", 0.4664, 0.7716, 0.9404], ["Si", 0.4523, 0.8936, 0.8721], ["O", 0.2447, 0.9269, 0.3011], ["O", 0.8735, 0.1224, 0.758], ["Si", 0.1063, 0.407, 0.1483], ["O", 0.7968, 0.7577, 0.1856], ["O", 0.5617, 0.3935, 0.9112], ["O", 0.0643, 0.3104, 0.4762], ["O", 0.49, 0.4255, 0.3787], ["O", 0.1033, 0.4153, 0.2833], ["O", 0.0419, 0.1347, 0.9678], ["Si", 0.161, 0.1291, 0.68], ["O", 0.3902, 0.672, 0.6887], ["O", 0.188, 0.999, 0.0076], ["O", 0.9076, 0.0894, 0.5344], ["O", 0.1215, 0.0431, 0.5796], ["O", 0.9353, 0.7396, 0.3589], ["Si", 0.3897, 0.9233, 0.2844], ["Si", 0.2522, 0.6155, 0.1681], ["Si", 0.8376, 0.1525, 0.6281], ["O", 0.5474, 0.2257, 0.7356], ["Si", 0.6919, 0.0898, 0.0746], ["O", 0.5557, 0.1096, 0.0518], ["O", 0.1742, 0.2981, 0.1053], ["O", 0.9194, 0.64, 0.5594], ["O", 0.5077, 0.2292, 0.5078], ["Si", 0.3621, 0.4219, 0.3272], ["O", 0.1309, 0.5275, 0.4795], ["Si", 0.6947, 0.4316, 0.8898], ["Si", 0.0618, 0.0198, 0.058], ["Si", 0.5072, 0.4223, 0.0311], ["O", 0.1788, 0.5184, 0.102], ["O", 0.08, 0.2427, 0.6866], ["O", 0.2892, 0.1714, 0.6596], ["O", 0.4189, 0.9466, 0.1533], ["O", 0.7789, 0.3931, 0.9993], ["Si", 0.0305, 0.5676, 0.8312], ["Nd", 0.5778, 0.7269, 0.432], ["O", 0.4093, 0.6184, 0.4876], ["Si", 0.8338, 0.6644, 0.2912], ["O", 0.8904, 0.5976, 0.7966], ["Si", 0.1714, 0.1055, 0.9121], ["O", 0.7299, 0.1788, 0.1698], ["O", 0.0467, 0.9822, 0.3861], ["O", 0.0271, 0.4315, 0.8619], ["O", 0.5931, 0.5956, 0.6099], ["Si", 0.1484, 0.0314, 0.3057], ["O", 0.5782, 0.7514, 0.1316], ["O", 0.4053, 0.9975, 0.9408], ["O", 0.9751, 0.3999, 0.1005], ["Si", 0.454, 0.5747, 0.6154], ["Si", 0.5797, 0.3301, 0.4341], ["O", 0.9695, 0.923, 0.0302], ["O", 0.449, 0.0139, 0.3629], ["Nd", 0.8086, 0.9603, 0.8683], ["O", 0.318, 0.5499, 0.2799], ["O", 0.6526, 0.8604, 0.3101], ["O", 0.7043, 0.9502, 0.1032], ["O", 0.9463, 0.8757, 0.5432], ["Si", 0.0566, 0.5827, 0.5873], ["Nd", 0.2545, 0.7154, 0.4075], ["Si", 0.3939, 0.8062, 0.6519], ["Nd", 0.7667, 0.5002, 0.6227], ["Si", 0.8547, 0.4699, 0.1168], ["Si", 0.3122, 0.2856, 0.1071], ["O", 0.2133, 0.1361, 0.3589], ["O", 0.2525, 0.2123, 0.898], ["O", 0.3204, 0.8573, 0.5442], ["O", 0.636, 0.2696, 0.332], ["Si", 0.9675, 0.7544, 0.4906], ["O", 0.5331, 0.8267, 0.623], ["O", 0.3504, 0.1544, 0.101], ["Si", 0.5756, 0.1721, 0.6222], ["O", 0.7681, 0.1183, 0.9682], ["O", 0.5734, 0.3501, 0.1304], ["O", 0.3503, 0.6801, 0.099], ["O", 0.4123, 0.453, 0.6647], ["O", 0.8558, 0.5836, 0.0237], ["Nd", 0.9929, 0.7276, 0.0801], ["O", 0.1411, 0.0502, 0.7925], ["O", 0.9925, 0.4555, 0.618], ["O", 0.1629, 0.7032, 0.2131], ["O", 0.7766, 0.3996, 0.2081], ["Si", 0.4307, 0.0525, 0.0632], ["O", 0.3565, 0.3366, 0.2255], ["O", 0.7519, 0.3768, 0.7864], ["Si", 0.6015, 0.931, 0.6854], ["O", 0.7054, 0.1548, 0.5929], ["O", 0.2771, 0.3768, 0.4235], ["O", 0.3701, 0.8804, 0.7605], ["O", 0.0614, 0.6544, 0.9291], ["O", 0.8753, 0.2875, 0.6039], ["O", 0.0779, 0.0519, 0.1862], ["O", 0.7355, 0.9316, 0.6858]]}, "run_times": ["r²SCAN and HSE06 on the channel's crystal in our DFT code (8 atoms): 8 s on 16 vCPUs (Intel Xeon).", "melt, quench and vibrations of the glass with PET-MAD, 6 runs (116 atoms): 2,160 to 2,812 s each on 4 vCPUs (AMD EPYC).", "r²SCAN relaxation of the glass in our DFT code, 6 runs (116 atoms): 204 to 504 s each on 16 vCPUs (AMD EPYC, Intel Xeon).", "levels of the glass in our DFT code, once with HSE06 and twice with dielectric-dependent PBE0, 6 runs (116 atoms): 212 to 333 s each on 16 vCPUs (AMD EPYC).", "melt and quench of the insulator on the channel with PET-MAD, 10 runs (296 atoms): 753 to 2,595 s each on 16 vCPUs (AMD EPYC, Intel Xeon).", "r²SCAN relaxation of the stack in our DFT code, 10 runs (392 atoms): 276 to 676 s each on 16 vCPUs (AMD EPYC, Intel Xeon)."]}